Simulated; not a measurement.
{"formula": "NbCr2", "space_group": "Fd-3m", "property": "Raman spectrum", "method": {"name": "harmonic modes at Γ, from force constants by perturbation theory in r²SCAN", "program": "The DFT code, with our own scripts for the modes and their symmetries", "known_error": "In our tests on 8 metals, half of 23 measured Raman lines were met within 2.1%, but three were 13 to 15% off."}, "notes": ["The lines' areas aren't calculated.", "The k-points can move a metal's low modes far: in our tests a denser mesh raised one by half in one metal, and made a large imaginary one real in another.", "The remaining notes are on the crystal's structure and ground state.", "r²SCAN puts the magnetic metals Cr, Fe and Co too low in energy beside many of their compounds, so one that has been made can seem unstable, most of all where that element is among its competing phases."], "caution": "Some of these results are doubtful; see the notes after them.", "values": {"lines_allowed_by_symmetry": 1, "strongest_line_cm-1": 198, "strongest_line_percent_of_area": null, "strongest_line_efficiency_1e-9_per_cm_per_sr": null, "total_efficiency_1e-9_per_cm_per_sr": null, "lines": [{"frequency_cm-1": 198, "symmetry": "T2g", "kinetic_energy_and_motion": "Nb 100%"}], "optical_modes_by_where_symmetry_allows_them": {"Raman": "T2g", "infrared": "2T1u", "neither Raman nor infrared": "A2u + Eu + T2u"}}, "structure": {"origin_choice": 2, "cell": {"a": 6.914}, "sites": [["Nb", "8a", 0.125, 0.125, 0.125], ["Cr", "16d", 0.5, 0.5, 0.5]], "relaxed_in": "r²SCAN", "starting_structure": "a measured one from the Crystallography Open Database"}, "ground_state": {"method": "r²SCAN", "program": "dft", "energy_above_hull_meV_per_atom": 151, "magnetic_order": "none"}, "notes_on_the_results": {"notes": ["In r²SCAN the crystal has no gap, so any laser would be in resonance.", "A separate calculation of its harmonic spectrum, by frozen waves, found no imaginary mode at its own wavevectors."]}, "run_times": {"this_property": ["r²SCAN DFPT Γ-point phonons with their ground state (6 atoms, 10×10×10 k-mesh): 2.2 min on 16 vCPUs (Intel Xeon)."]}}